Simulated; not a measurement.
{"formula": "HoMgIn", "space_group": "P-62m", "property": "surface energy and work function", "of": {"face": "(1 0 -1 0)", "terminations": ["In, with Ho at 0.66 Å beneath it as cut", "Mg, with HoMgIn at 1.56 Å beneath it as cut"]}, "method": {"name": "r²SCAN on a slab", "program": "our DFT code", "known_error": "In our r²SCAN tests, work functions were 0.2 eV too low on average and up to 0.7 (37 faces of 16 crystals), and five elements' mean surface energies within 21% of measurement; compounds' are untested."}, "notes": ["The surface stress is rough: in our test on one face of a metal, it went from 0.8 to 1.9 N/m with the mesh and the thickness.", "The cut breaks 17.3 Ho–Mg (3.35 to 3.65 Å), 8.6 Ho–In (3.21 to 3.25 Å), 8.6 Mg–In (2.89 Å) and 5.8 Ho–Ho (3.83 Å) bonds per nm², for the two new faces together.", "The slab's two sides differ, so its energy and stress are their means, and any pair of numbers is in the order of the terminations.", "The slab is bare and stoichiometric. A learned potential (PET-OMat) chose its cut and starting positions, from which r²SCAN relaxed it, with its middle held. A reconstruction may have been missed, and no other thickness was tried.", "The remaining notes are on the crystal's structure and ground state.", "Ho is calculated as trivalent, with its 4f electrons held in the core, so their moment and levels are left out. Its PAW file is pslibrary's, regenerated with an added f projector that was set by agreement with VASP."], "caution": "The crystal's structure or ground state is in some doubt; see the notes after the results.", "structure": {"cell": {"a": 7.469, "c": 4.644}, "sites": [["Ho", "3f", 0.4349, 0, 0], ["Mg", "3g", 0.7585, 0, 0.5], ["In", "1a", 0, 0, 0], ["In", "2d", "1/3", "2/3", 0.5]], "relaxed_in": "r²SCAN", "starting_structure": "a calculated one from the Materials Project", "slab": {"atoms": 18, "thickness_A": 12.9, "surface_cell": {"a": 4.64, "b": 7.47, "gamma": 90.0}}}, "values": {"mean_surface_energy_J_per_m2": 1.22, "work_function_eV": [4.03, 3.48], "mean_tensile_surface_stress_averaged_over_directions_N_per_m": 0.7, "outer_atoms_move_out_from_slab_middle_A": [{"In": -0.05}, {"Mg": -0.21}]}, "ground_state": {"method": "r²SCAN", "program": "our DFT code", "energy_above_hull_meV_per_atom": 0, "magnetic_order_without_4f_moments": "none"}, "notes_on_the_results": {"notes": ["Another cut of this face gives 1.25 J/m², as the mean of its two sides.", "The remaining notes are on the crystal's structure and ground state.", "Learned potentials relaxed some other structures of this formula and put them higher, and DFT didn't calculate them, so one may still be lower."]}, "run_times": {"this_property": ["The learned potential PET-OMat, first guess at the structure, which DFT may not use (9 atoms): 9 s on 4 vCPUs (AMD EPYC).", "The learned potential PET-OMat, screening and relaxations of candidate slabs, 3 runs (at most 112 atoms): from 21 s (1 face) to 4.8 min (11 faces) on 16 vCPUs (AMD EPYC), summing to 6.0 min.", "Our DFT code, r²SCAN relaxation in a fixed cell, 4 runs (cell with vacuum): from 24 s (18 atoms, 40 k-points, 5 steps) to 59 s (36 atoms, 25 k-points, 4 steps) on 16 vCPUs (AMD EPYC), summing to 2.4 min.", "Our DFT code, r²SCAN single point, 4 runs (cell with vacuum): from 35 s (27 atoms, 64 k-points) to 1.8 min (36 atoms, 49 k-points) on 16 vCPUs (AMD EPYC), summing to 3.9 min.", "Our DFT code, r²SCAN single point, 3 runs (9 atoms): from 30 s (896 k-points) to 2.7 min (1,127 k-points) on 4 vCPUs (AMD EPYC), summing to 5.4 min.", "Together these used 3.6 vCPU-hours.", "These runs were for 4 cuts of its faces together."]}}